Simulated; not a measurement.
{"formula": "Mo2O4(P2O7)", "space_group": "Pnma", "property": "point defect", "of": {"defect": "S on O's site", "site": ["O", "4c", 0.046, 0.25, 0.0758]}, "method": {"name": "HSE06 supercell at one k-point, with the atoms held where r²SCAN left them after a search in PBEsol, and corrected for its size", "program": "VASP 6.6.1, with our DFT code for the band gap and the permittivities, and pydefect 0.10.1 for the correction"}, "notes": ["An electron that might trap itself beside it wasn't sought.", "The remaining notes are on the crystal's structure and ground state.", "A real form can lie above another if it is made at high pressure or temperature. DFT can also misrank two forms, as r²SCAN puts rutile above anatase, and hcp Co above bcc.", "In a wide-gap oxide of Ti, V, Nb, Ta, Mo or W, the gap in r²SCAN is typically 0 to 15% below the measured edge of absorption, by our tests."], "caution": "Some of these results are doubtful; see the notes after them.", "values": {"stable_charges": null, "transition_levels": null}, "structure": {"cell": {"a": 12.681, "b": 6.315, "c": 10.621}, "sites": [["Mo", "4c", -0.0005, 0.25, 0.2231], ["Mo", "4c", 0.2498, 0.25, 0.4778], ["P", "4c", 0.0306, 0.25, 0.6883], ["P", "4c", 0.3436, 0.25, 0.9861], ["O", "4c", 0.046, 0.25, 0.0758], ["O", "4c", 0.107, 0.25, 0.5806], ["O", "4c", 0.112, 0.25, 0.3145], ["O", "4c", 0.3299, 0.25, 0.6019], ["O", "4c", 0.3363, 0.25, 0.3516], ["O", "4c", 0.4101, 0.25, 0.1006], ["O", "4c", 0.414, 0.25, 0.8633], ["O", "8d", 0.037, 0.0547, 0.7719], ["O", "8d", 0.2265, 0.5558, 0.4703]], "relaxed_in": "r²SCAN", "starting_structure": "a measured one from the Crystallography Open Database"}, "ground_state": {"method": "r²SCAN", "program": "our DFT code", "energy_above_hull_meV_per_atom": 17, "magnetic_order": "none"}, "notes_on_the_results": {"notes": ["Charges from +4 to −2 were calculated, in a supercell of 120 atoms whose images lie 12.4 Å apart. There, at one mean-value k-point, away from Γ, VASP relaxed 26 defect structures with PBEsol, and then, with r²SCAN, the best at each charge that the defect held. A relaxation stops, often at its first step in the second functional, once it is predicted to gain under 4 meV more in the first or 8 meV in the second, and that gain is counted. One that runs out of steps may have up to 50 meV left. The size correction (after Kumagai and Oba) uses a static permittivity of 5.9 to 10.5 by axis. Of three sites it is on the one that is lowest at a charge of 0, by 0.86 and 1.33 eV in PBEsol. Its other charges were started only there, and on another site its levels may differ. Of the nine sites that O has, only three were calculated.", "VASP then ran HSE06 on five of the defect's structures and on the perfect cell, with the atoms held. Those are the states that were stable in r²SCAN or might become so, and the hybrid hasn't tested any other charge. The valence-band top is the perfect cell's highest level, moved by r²SCAN's step from its k-point to the true top, and the gap of 4.2 eV is HSE06's by our DFT code.", "Its levels in HSE06 aren't settled, since not every run finished soundly.", "Counting from the valence-band top, the study from r²SCAN's energies, in the same gap, has (+4/+3) at 1.77 eV; (+3/0) at 1.88 eV.", "These further numbers aren't settled. By HSE06's own states, at +4, +2, +1 and 0, (+4/0) lies 1.90 eV above the valence-band top.", "The remaining notes are on the crystal's structure and ground state.", "The crystal lies 17 meV per atom above another structure of this formula, one built by analogy with a form of W₂P₂O₁₁, in space group Pnma too but with its atoms arranged differently."], "on_the_method": {"known_error": "This sort of defect wasn't checked systematically, but donors' levels deeper than 0.1 eV were 0.3 eV from measured ones on average, and anion vacancies' 0.5 eV."}}, "run_times": {"this_property": ["Our DFT code, r²SCAN single point (60 atoms, 12 k-points): 30 s on 4 vCPUs (AMD EPYC).", "Our DFT code, HSE06 single point with band energies (60 atoms, 12 k-points, bands at 2 k-points): 5.6 min on 32 vCPUs (AMD EPYC).", "Our DFT code, r²SCAN single point with band energies (60 atoms, 45 k-points, bands at 4 k-points): 19 s on 16 vCPUs (AMD EPYC).", "Our DFT code, r²SCAN DFPT Γ-point phonons, permittivity and Born charges with their ground state (60 atoms, 12 k-points, further k-points of its own for the field's response): 3.7 min on 16 vCPUs (AMD EPYC).", "pydefect, finite-size charge corrections, 29 runs: 2 to 3 s each on 4 vCPUs (AMD EPYC), summing to 77 s.", "Its runs, timed or not, include those on the perfect crystal, and the semilocal search for the defect's structures."]}}